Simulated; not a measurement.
{"formula": "Ti2Ir5Pt", "space_group": "Pbam", "property": "relaxed structure and formation energy", "method": {"name": "r²SCAN", "program": "dft", "known_error": "On alloys and other crystals with few anions or none in our tests, it missed measured formation enthalpies by 0.05 eV per atom and volumes by 1.5% on average. Its competing phases and elements may have used any of our builds. Put on one zero, their energies agreed within 0.13 meV per atom in nine of ten, but about one magnetic run in fifty ended in another state."}, "notes": ["A learned potential took the relaxation's first steps, and DFT finished it. No distortion of lower symmetry was looked for, except any that an order of spins or orbitals brings, so the crystal may be unstable against one.", "The values with spin–orbit coupling rest on a further run, with no atom moved. All the others leave it out.", "The hull is built from a list of measured and predicted phases of these elements, in the same method. Most of those were relaxed by a learned potential and then loosely by DFT, which in a few left the potential's cell as it was.", "In our tests the cohesive energies of 22 transition metals missed by 0.4 eV per atom on average, and a compound carries its elements' errors in proportion.", "The states at the Fermi level are averaged over about 0.1 eV.", "A label such as Ir1 counts that element's sites, in the structure's order.", "The formation energy is relative to ω-Ti (lower in r²SCAN than its usual form), fcc Ir and fcc Pt.", "Our list of phases has no other structure of this formula, so none was compared."], "values": {"formation_energy_eV_per_atom": -0.819, "energy_above_hull_meV_per_atom": 0, "cohesive_energy_eV_per_atom": 7.15, "band_gap_eV": 0.0, "states_at_fermi_level_per_eV_per_atom": 0.48, "unenhanced_sommerfeld_coefficient_mJ_per_K2_per_mol_of_atoms": 1.14, "density_g_per_cm3": 18.08, "volume_Å3_per_atom": 14.37, "magnetic_order": "none", "formation_energy_with_spin_orbit_eV_per_atom": -0.811, "band_gap_with_spin_orbit_eV": 0.0, "states_at_fermi_level_with_spin_orbit_per_eV_per_atom": 0.52, "dimensions_of_bonding": 3, "is_polar": false, "nearest_neighbours_Å": {"Ti–Ir": 2.68, "Ir–Ir": 2.71, "Ir–Pt": 2.73}, "neighbours": {"Ti": "10 Ir at 2.68 to 2.77 Å and 2 Pt at 2.76 Å [cuboctahedron]", "Ir1": "6 Ir (2 at 2.71 and 4 at 2.74 Å), 2 Pt at 2.73 Å and 4 Ti at 2.73 Å [cuboctahedron]", "Ir2": "4 Ti at 2.68 to 2.77 Å, 6 Ir (2 at 2.71 and 4 at 2.74 Å) and 2 Pt at 2.74 Å [cuboctahedron]", "Ir3": "4 Ti (2 at 2.69 and 2 at 2.74 Å), 7 Ir (3 at 2.71, 2 at 2.73 and 2 at 2.74 Å) and 1 Pt at 2.75 Å [cuboctahedron]", "Pt": "8 Ir (2 at 2.73, 4 at 2.74 and 2 at 2.75 Å) and 4 Ti at 2.76 Å [cuboctahedron]"}, "shortest_distances_of_other_pairs_Å": {"Ti–Ti": 3.81, "Pt–Pt": 3.87}, "lowest_mixture_of_other_formulas": [{"formula": "TiIr3", "space_group": "Pm-3m", "share_of_atoms": 0.833, "formation_energy_eV_per_atom": -0.782, "structure_is_from": "the Materials Project"}, {"formula": "TiPt3", "space_group": "P6_3/mmc", "share_of_atoms": 0.167, "formation_energy_eV_per_atom": -0.919, "structure_is_from": "the Materials Project"}], "energy_above_that_mixture_meV_per_atom": -14}, "structure": {"cell": {"a": 5.451, "b": 10.911, "c": 3.867}, "sites": [["Ti", "4g", 0.2437, 0.1277, 0], ["Ir", "2b", 0, 0, 0.5], ["Ir", "4g", 0.2504, 0.3737, 0], ["Ir", "4h", 0.0008, 0.7518, 0.5], ["Pt", "2d", 0, 0.5, 0.5]], "relaxed_in": "r²SCAN", "before_relaxation": {"source": "a guess, made by putting other elements into another crystal's structure, and relaxing or resizing it with learned potentials", "space_group": "Pbam", "cell": {"a": 5.45, "b": 10.912, "c": 3.883}, "sites": [["Ti", "4g", 0.2413, 0.1277, 0], ["Ir", "2b", 0, 0, 0.5], ["Ir", "4g", 0.2483, 0.374, 0], ["Ir", "4h", 0.0051, 0.7517, 0.5], ["Pt", "2d", 0, 0.5, 0.5]]}}, "notes_on_the_results": {"notes": ["The relaxed crystal is itself among the listed phases, one built by analogy with a form of Ti₂Ir₅Si.", "No lower state came from starting with parallel spins."]}, "run_times": {"relaxation_and_ground_state": ["The learned potential PET-MAD, first guess at the structure, which DFT may not use (16 atoms): 11 s on 4 vCPUs (Intel Xeon).", "r²SCAN single point, 2 runs (16 atoms): 15 s (140 k-points, light settings) and 20 s (48 k-points, spin-polarised) on 4 vCPUs (AMD EPYC).", "r²SCAN single point, 3 runs (16 atoms): from 10 s (140 k-points, spin-polarised, light settings) to 17 s (420 k-points) on 16 vCPUs, summing to 38 s.", "r²SCAN relaxation (16 atoms, 180 k-points, 5 steps): 14 s on 16 vCPUs (AMD EPYC).", "r²SCAN single point with band energies (16 atoms, 210 k-points, bands at 195 k-points): 17 s on 16 vCPUs (AMD EPYC).", "r²SCAN single point with density of states (16 atoms, 108 k-points, 864-point k-mesh for the density of states): 15 s on 16 vCPUs (AMD EPYC).", "r²SCAN+SOC single point with density of states (16 atoms, 108 k-points, 864-point k-mesh for the density of states): 58 s on 16 vCPUs (AMD EPYC).", "Together these used 41 vCPU-minutes."]}}